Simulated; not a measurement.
{"property": "segregation of a dopant, solute or vacancy to a planar fault", "host": "Cu", "host_structure": "fcc", "fault": "intrinsic stacking fault on (1 1 1)", "guest": "Re on a site of Cu", "series": ["Guests on sites of Cu at the intrinsic stacking fault on (1 1 1) in fcc Cu"], "definition": "A segregation energy is that of the cell with the guest at a site, less that with it at the reference, 11.4 Å from the fault's middle. A negative one means that the fault binds the guest.", "method": "r²SCAN, with plane waves and PAW, in a fixed periodic cell of 132 sites, in which the faults lie 23 Å apart and the guest 8.8 Å from its images. The learned potential PET-MAD, which knows no charge, relaxed 15 starts, with the guest or its neighbours pushed off each site. r²SCAN relaxed every atom, from each ideal site, keeping each start's symmetry. The plane waves faded out smoothly about a cutoff of 450 eV, with Gaussian smearing of 0.2 eV, and energies are taken to zero width. It was relaxed on 4×4×1 k-points, and its energy is on 7×7×2. The DFT code's search for lower electronic states ran on each final structure, on the coarser mesh, and included magnetic ones. PBEsol and RPBE repeated the main sites as single points on r²SCAN's structures, at 360 and 360 eV. The structures were scaled by 0.997 for PBEsol and 1.027 for RPBE, which brings the pure host to that functional's own volume. There is no spin–orbit coupling, and no vibration or temperature. Neighbours are listed out to 3.08 Å, or to 1.22 times the nearest one's distance if that is more.", "known_errors": "No segregation energy has been checked directly. The changes that they imply in an intrinsic fault's energy missed their check against four measured alloys of Cu and Ag, with 5 to 10% of solute: all fell, as measured, but the median error was 75% (8 mJ/m²), and the three of Cu fell too far. Wider or longer cells, or denser k-meshes, moved the energies of ten substitutional solutes in nonmagnetic elemental metals by 0.005 eV (5%) on average, and at most by 0.02. Larger cells weren't tried in compounds. A search with three times the starts and no symmetry changed one of 13 cases drawn at random, none of them an interstitial, by over 0.01 eV. That was Ni in TiN, by 0.06, which can leave its site in several directions. A metal's expansion is an estimate, corrected by the finer mesh's stress and a guessed stiffness, and can differ by 0.05 Å from its relaxed structure's.", "segregation_energy_on_the_site_nearest_the_fault's_middle_eV": {"r2SCAN": 0.072, "PBEsol": 0.065, "RPBE": 0.064}, "agreement": "The methods agree on the sign. They span 0.008, or 12% of their mean size.", "lowest_site_near_the_fault": {"height_ang": -5.17, "segregation_energy_eV": {"r2SCAN": -0.018, "PBEsol": -0.017, "RPBE": -0.012}}, "sites": [{"height_ang": -1.04, "segregation_energy_eV": {"r2SCAN": 0.072, "PBEsol": 0.065, "RPBE": 0.064}, "r2SCAN": {"without_the_guest": {"stacking": "hexagonal", "neighbours_ang": "9 Cu at 2.529, 3 Cu at 2.535", "bader_charge_e": 0.0}, "neighbours_ang": "6 Cu at 2.555, 6 Cu at 2.567", "move_off_the_site_ang": 0.0, "bader_charge_e": 0.02, "segregation_on_the_coarser_mesh_eV": 0.069}}, {"height_ang": -3.1, "segregation_energy_eV": {"r2SCAN": -0.004, "PBEsol": -0.005, "RPBE": 0.003}, "r2SCAN": {"without_the_guest": {"stacking": "cubic", "neighbours_ang": "12 Cu at 2.528", "bader_charge_e": 0.0}, "neighbours_ang": "9 Cu at 2.556, 3 Cu at 2.560", "move_off_the_site_ang": 0.0, "bader_charge_e": 0.02, "segregation_on_the_coarser_mesh_eV": -0.011}}, {"height_ang": -5.17, "segregation_energy_eV": {"r2SCAN": -0.018, "PBEsol": -0.017, "RPBE": -0.012}, "r2SCAN": {"without_the_guest": {"stacking": "cubic", "neighbours_ang": "12 Cu at 2.528", "bader_charge_e": 0.0}, "neighbours_ang": "12 Cu at 2.558", "move_off_the_site_ang": 0.0, "bader_charge_e": 0.01, "segregation_on_the_coarser_mesh_eV": -0.012}}, {"height_ang": -9.3, "segregation_energy_eV": {"r2SCAN": -0.001}, "r2SCAN": {"without_the_guest": {"stacking": "cubic", "neighbours_ang": "12 Cu at 2.528", "bader_charge_e": 0.0}, "neighbours_ang": "12 Cu at 2.558", "move_off_the_site_ang": 0.0, "bader_charge_e": 0.01, "segregation_on_the_coarser_mesh_eV": -0.006}}, {"height_ang": 11.36, "role": "the reference", "stands_at_eV": 0.0, "r2SCAN": {"without_the_guest": {"stacking": "cubic", "neighbours_ang": "12 Cu at 2.528", "bader_charge_e": 0.0}, "neighbours_ang": "12 Cu at 2.558", "move_off_the_site_ang": 0.0, "bader_charge_e": 0.01}}], "change_in_the_fault's_energy_for_each_percent_of_those_sites_mJ_per_m2": {"about": "It's an estimate for dilute guests spread at random, with no segregation. One part sums the energies on the 6 atomic planes of Cu nearest the fault, and is uncertain by about 0.9, from the reference alone. The other is from the fault's own stress, as each per cent changes the lattice by +0.127%, taken as alike along all axes.", "r2SCAN": 3.3, "its_parts": {"from_the_sites": 2.9, "from_the_lattice": 0.4}}, "relaxation_volume_at_the_reference_from_the_cell's_pressure_r2SCAN_ang3": 4.4, "clean_fault_r2SCAN": {"energy_mJ_per_m2": 50.4, "expansion_along_the_normal_ang": 0.01, "volume_for_each_site_ang3": 11.43}, "perfect_crystal_r2SCAN": {"space_group": "Fm-3m (225)", "unstrained_cell_to_which_the_indices_refer": {"a_ang": 3.576, "b_ang": 3.576, "c_ang": 3.576, "alpha": 90.0, "beta": 90.0, "gamma": 90.0}, "bulk_modulus_at_fixed_shape_and_sites_GPa": 162}, "structures_r2SCAN": {"about": "The atoms are those nearest the guest, in Å from it, with z along the fault's normal.", "cell_ang": [[7.585, -4.379, 0.0], [0.0, 8.759, 0.0], [0.0, 0.0, 22.719]], "at_a_height_of_-1.04_ang": ["Re 0.000 0.000 0.000", "Cu 1.290 2.205 0.003", "Cu 2.555 0.015 0.003", "Cu -1.265 -2.220 0.003", "Cu 1.265 -2.220 0.003", "Cu -2.555 0.015 0.003", "Cu -1.290 2.205 0.003", "Cu 1.277 0.737 -2.100", "Cu 0.000 -1.475 -2.100", "Cu -1.277 0.737 -2.100", "Cu 1.275 0.736 2.106", "Cu 0.000 -1.472 2.106", "Cu -1.275 0.736 2.106", "Cu -2.521 -1.456 -2.066", "Cu 2.521 -1.456 -2.066", "Cu 0.000 2.912 -2.066", "Cu -2.524 -1.457 2.080", "Cu 2.524 -1.457 2.080", "Cu 0.000 2.915 2.080", "Cu 0.000 0.000 4.160", "Cu -3.778 -2.182 0.003", "Cu 0.000 4.363 0.003", "Cu 3.778 -2.182 0.003", "Cu 1.262 -3.661 -2.072", "Cu -2.540 2.924 -2.072", "Cu 1.263 -3.658 2.084", "Cu -2.537 2.923 2.084", "Cu -1.265 -0.730 -4.148", "Cu 0.000 1.461 -4.148", "Cu 1.265 -0.730 -4.148"], "at_the_reference": ["Re 0.000 0.000 0.000", "Cu 1.278 2.213 0.000", "Cu 2.556 0.000 0.000", "Cu -1.278 -2.213 0.000", "Cu 1.278 -2.213 0.000", "Cu -2.556 0.000 0.000", "Cu -1.278 2.213 0.000", "Cu 1.279 0.738 -2.090", "Cu -1.279 -0.738 2.090", "Cu 1.279 -0.738 2.090", "Cu 0.000 -1.476 -2.090", "Cu 0.000 1.476 2.090", "Cu -1.279 0.738 -2.090", "Cu 2.527 1.459 2.069", "Cu -2.527 -1.459 -2.069", "Cu 0.000 -2.918 2.069", "Cu 2.527 -1.459 -2.069", "Cu -2.527 1.459 2.069", "Cu 0.000 2.918 -2.069", "Cu 3.793 2.190 0.000", "Cu 0.000 4.379 0.000", "Cu 3.793 -2.190 0.000", "Cu 2.536 -2.924 2.071", "Cu 1.264 -3.659 -2.071", "Cu -1.264 3.659 2.071", "Cu -2.536 2.924 -2.071", "Cu 1.264 0.730 4.142", "Cu -1.264 -0.730 -4.142", "Cu 0.000 -1.460 4.142", "Cu 1.264 -0.730 -4.142"]}, "run_times": ["r²SCAN relaxation of the perfect crystal, in the DFT code (1 atoms): 12 s on 8 vCPUs (AMD EPYC).", "r²SCAN relaxation of a fault, with single points of it and of the perfect crystal, in the DFT code (11 atoms): 221 s on 16 vCPUs (AMD EPYC).", "a search of a guest's sites and forms on the learned potential PET-MAD (132 atoms): 45 s on 16 vCPUs (Intel Xeon).", "r²SCAN runs of the wide cell without a guest, in the DFT code, 2 runs (132 atoms): 43 to 160 s each on 16 vCPUs (AMD EPYC).", "r²SCAN relaxation and single point of a guest at one site, in the DFT code, 5 runs (132 atoms): 669 to 1,821 s each on 16 vCPUs (AMD EPYC).", "PBEsol search for the perfect crystal's volume, in the DFT code (1 atoms): 4 s on 8 vCPUs (AMD EPYC).", "PBEsol single points on r²SCAN's structures, in the DFT code, 4 runs (132 atoms): 345 to 879 s each on 16 vCPUs (AMD EPYC).", "RPBE search for the perfect crystal's volume, in the DFT code (1 atoms): 6 s on 8 vCPUs (AMD EPYC).", "RPBE single points on r²SCAN's structures, in the DFT code, 4 runs (132 atoms): 349 to 666 s each on 16 vCPUs (AMD EPYC)."]}